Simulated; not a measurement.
{"formula": "As2Te3", "space_group": "C2/m", "property": "the elastic constants, and the bulk, shear and Young's moduli, in a hybrid", "method": {"name": "small strains in a hybrid, starting from the crystal as relaxed in B3LYP", "program": "dft", "run_in": "B3LYP", "as_run": ["The DFT code strained the relaxed crystal in B3LYP. Its stresses are corrected for a coarse k-mesh by runs of r²SCAN."], "by_quantity": ["elastic constant C₁₁, elastic constant C₁₂, elastic constant C₁₃, elastic constant C₃₃, elastic constant C₄₄, elastic constant C₆₆: B3LYP; from a calculation that gave no moduli"], "in_general": "The crystal is strained slightly along each independent direction, in the hybrid that relaxed it and its own magnetic order. Each cell's atoms are relaxed on a coarse k-mesh, and r²SCAN's change of stress on a fine one corrects for that, except in a magnetic or correlated insulator, or where a strain nearly closes r²SCAN's gap. The moduli are Hill's means at 0 K. The DFT code relaxes the crystal and each strained cell's atoms, and gives the stresses. Our own scripts combine them and fit the constants."}, "notes": ["The DFT code strained the relaxed crystal in B3LYP. Its stresses are corrected for a coarse k-mesh by runs of r²SCAN."], "caution": "Some of these results are doubtful; see the notes after them.", "values": {"bulk_modulus_in_GPa": null, "shear_modulus_in_GPa": null, "Young's_modulus_in_GPa": null}, "structure": {"cell": {"a": 27.806, "b": 4.069, "c": 11.126, "beta": 94.44}, "sites": [["As", "4i", 0.1797, 0, 0.4069], ["As", "4i", 0.2713, 0, 0.8677], ["Te", "4i", 0.1868, 0, 0.9716], ["Te", "4i", 0.2638, 0, 0.3139], ["Te", "4i", 0.3668, 0, 0.7159]], "relaxed_in": "B3LYP", "starting_structure": "a measured one from the Crystallography Open Database"}, "notes_on_the_results": {"notes": ["Elastic constants in GPa (atoms relaxed under strains of about 1%, x along a and y in the plane of a and b): C₁₁ = 0.1, C₁₂ = 0.1, C₁₃ = −0.1, C₂₂ = 29.6, C₂₃ = 2.2, C₃₃ = 3.7, C₄₄ = 1.1, C₅₅ = 0.0, C₆₆ = −0.4, C₁₅ = 0.0, C₂₅ = 0.1, C₃₅ = 0.0, C₄₆ = 1.4.", "The crystal is mechanically unstable, and has no moduli: a strain in the proportions ε₄ = −0.6, ε₆ = 1 lowers its energy. That strain's stiffness is so near zero that a small error could reverse this.", "The constants are rough, as the different strains' results disagree by up to 2 GPa."], "on_the_method": {"caveats": ["The crystal is mechanically unstable, and has no moduli: a strain in the proportions ε₄ = −0.6, ε₆ = 1 lowers its energy. That strain's stiffness is so near zero that a small error could reverse this.", "The constants are rough, as the different strains' results disagree by up to 2 GPa.", "Its layers, chains or molecules are all but unbound in this functional, so its volume probably depends on where the relaxation stopped."]}}, "run_times": {"this_calculation": ["r²SCAN relaxation in a fixed cell for the elastic constants, 9 runs (10 atoms, 120 k-points): from 74 s to 6.2 min (both of those: 9 steps) on 16 vCPUs, summing to 23 min.", "B3LYP relaxation in a fixed cell for the elastic constants, 8 runs (10 atoms, 10 k-points): from 52 s (7 steps) to 2.2 min (11 steps) on 16 vCPUs, summing to 11 min.", "r²SCAN single point for the elastic constants, 8 runs (10 atoms, 10 k-points): 7 to 9 s each on 4 vCPUs (AMD EPYC), summing to 65 s.", "r²SCAN single point for the elastic constants, 8 runs (10 atoms, 120 k-points): 11 to 21 s each on 16 vCPUs, summing to 2.3 min.", "Together these used 9.9 vCPU-hours."]}}